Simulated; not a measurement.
{"formula": "Ti2RhC", "space_group": "R-3m", "property": "electric field gradients and quadrupole couplings", "method": {"name": "r²SCAN", "program": "dft", "known_error": "In our tests on 74 crystals, 83 quadrupole couplings of various elements lay typically 10% from the measured ones, and within 25% four times in five, though small ones can be far off."}, "notes": ["The gradients are for atoms at rest. Vzz is the tensor's principal value of largest size. A coupling is the size of eQVzz/h, for the isotope's tabulated quadrupole moment Q (Stone, IAEA, INDC(NDS)-0833, 2021)."], "caution": "Some of these results are doubtful; see the notes after them.", "values": {"sites": {"Ti": {"Vzz_1e21_V_per_m2": -0.01}, "Rh": {"Vzz_1e21_V_per_m2": 7.85, "asymmetry": 0.0}, "C": {"Vzz_1e21_V_per_m2": 0.17, "asymmetry": 0.0}}}, "structure": {"cell": {"a": 2.99, "c": 19.634}, "sites": [["Ti", "6c", 0, 0, 0.2284], ["Rh", "3a", 0, 0, 0], ["C", "3b", 0, 0, 0.5]], "relaxed_in": "r²SCAN", "starting_structure": "a calculated one from the Alexandria database"}, "ground_state": {"method": "r²SCAN", "program": "dft", "energy_above_hull_meV_per_atom": 116, "magnetic_order": "none"}, "notes_on_the_results": {"notes": ["At Rh and C, a coarser mesh of k-points may change the gradient by up to a quarter, or by 0.04 × 10²¹ V/m² where it is small.", "At Ti the asymmetry comes out as 0.00, with Vzz along c, and 49Ti's coupling and highest NQR line as 0.077 and 0.017 MHz. Only Vzz is given as a value, and it shows only that the gradient is near zero, since in a metal so small a one may be mostly the k-mesh's noise."]}, "run_times": {"this_property": ["r²SCAN single point with electric field gradients, 2 runs (4 atoms): 5 s (10,584 k-points) and 14 s (21,600 k-points) on 16 vCPUs (AMD EPYC)."]}}